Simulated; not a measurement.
{"formula": "Ca2YGaTe5", "space_group": "Cmc2_1", "property": "effective masses", "method": {"name": "r²SCAN+rVV10 without spin–orbit coupling or phonons, as the bare bands' conductivity masses, averaged over each edge's carriers at 300 K", "program": "The DFT code and BoltzTraP2 26.3.1", "known_error": "In our tests against HSE06 with spin–orbit coupling, r²SCAN's mean masses were 8% off for the electrons of 12 semiconductors and 13% off for the holes of nine, which were mostly too light."}, "notes": ["A carrier's mass is the harmonic mean over directions.", "The distance to the next band is the least at one k-point, among the states within 0.1 eV of the edge.", "Spin–orbit coupling on its heavy atoms can change the masses markedly.", "The remaining notes are on the crystal's structure and ground state.", "Without spin–orbit coupling, a narrow gap in r²SCAN+rVV10 of a compound of Sb, Te, Hg or Tl can be too wide as well as too narrow.", "With spin–orbit coupling a gap in r²SCAN+rVV10 is usually too narrow, so it needn't be nearer the real one than the gap without."], "structure": {"cell": {"a": 4.25, "b": 19.561, "c": 13.412}, "sites": [["Ca", "4a", 0, 0.1188, 0], ["Ca", "4a", 0, 0.1238, 0.3533], ["Y", "4a", 0, 0.2031, 0.6539], ["Ga", "4a", 0, 0.4416, 0.2454], ["Te", "4a", 0, 0.0417, 0.6297], ["Te", "4a", 0, 0.2933, 0.9949], ["Te", "4a", 0, 0.3151, 0.32], ["Te", "4a", 0, 0.3569, 0.6736], ["Te", "4a", 0, 0.4964, 0.9129]], "relaxed_in": "r²SCAN+rVV10", "starting_structure": "a calculated one from the Alexandria database"}, "values": {"electron_mass_mₑ": 0.28, "electron_masses_by_direction_mₑ": {"along a": 0.15, "along c": 0.27, "along b": 4.8}, "electron_density_of_states_mass_mₑ": 0.46, "effective_density_of_conduction_states_at_300_K_per_cm3": 7.9e+18, "conduction_bottom_at": "Γ", "distance_to_the_next_conduction_band_eV": 0.2, "hole_mass_mₑ": 0.96, "hole_masses_by_direction_mₑ": {"along b": 0.61, "along a": 1.2, "along c": 1.6}, "hole_density_of_states_mass_mₑ": 1.9, "effective_density_of_valence_states_at_300_K_per_cm3": 6.7e+19, "valence_top_at": "Γ", "distance_to_the_next_valence_band_eV": 0.0}, "ground_state": {"method": "r²SCAN+rVV10", "program": "dft", "energy_above_hull_meV_per_atom": 52, "magnetic_order": "none"}, "notes_on_the_results": {"notes": ["Two bands meet at the valence top, to within 5 meV."]}, "run_times": {"this_property": ["r²SCAN+rVV10 single point with band energies, 6 runs (18 atoms, 20 k-points): from 23 s (bands at 28 k-points) to 2.0 min (bands at 320 k-points) on 16 vCPUs (AMD EPYC), summing to 7.8 min.", "r²SCAN+rVV10 single point with band energies (18 atoms, 20 k-points, bands at 1 k-point): 21 s on 4 vCPUs (Intel Xeon).", "BoltzTraP2, band interpolation and Boltzmann transport (18 atoms, 8 bands, 608 irreducible k-points): 15 s on 4 vCPUs (AMD EPYC).", "Together these used 2.1 vCPU-hours."]}}